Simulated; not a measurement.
{"formula": "Sc4CoPd2Zn", "space_group": "R-3m", "property": "magnetic ground state among collinear orders", "method": {"name": "r²SCAN", "program": "dft", "known_error": "On metals of V to Ni other than oxides and halides in our tests, it told rightly whether a magnet has a net moment or is an antiferromagnet in 82 of 96, made strong magnets' net moments 14% too large on average, and gave moments to 13 of 22 that have no magnetic order. Its competing phases and elements may have used any of our builds. Put on one zero, their energies agreed within 0.13 meV per atom in nine of ten, but about one magnetic run in fifty ended in another state."}, "notes": ["The moments are spins alone, and a site's is that within a sphere whose radius is about 0.4 of its atom's shortest bond.", "A label such as Sc1 counts that element's sites, in the structure's order.", "r²SCAN puts the magnetic metals Cr, Fe and Co too low in energy beside many of their compounds, so one that has been made can seem unstable, most of all where that element is among its competing phases.", "Plain r²SCAN's moments in the antiferromagnetic metals that we tested were about right where the measured ones are large, but 1 to 2 μB too high where those are about 2 μB or less. Plain r²SCAN also gives moments, small or large, to many metals that have no magnetic order."], "caution": "Some of these results are doubtful; see the notes after them.", "structure": {"cell": {"a": 4.627, "c": 22.707}, "sites": [["Sc", "6c", 0, 0, 0.1211], ["Sc", "6c", 0, 0, 0.3716], ["Co", "3a", 0, 0, 0], ["Pd", "6c", 0, 0, 0.2489], ["Zn", "3b", 0, 0, 0.5]], "relaxed_in": "r²SCAN", "starting_structure": "a calculated one from the Alexandria database"}, "values": {"magnetic_order": "antiferromagnetic", "kind_of_order_is_decided_in_this_method": true, "net_moment_μB_per_formula_unit": 0.0, "site_moments_μB": {"Sc1": [0.04, -0.04], "Sc2": [0.04, -0.04], "Co": [1.49, -1.49], "Zn": [0.03, -0.03]}, "list_of_orders": [{"order": "the ground state's order (spins opposed in 2/3 of the Co–Co pairs at 4.63 Å and 2/3 at 8.03 Å)", "energy_meV_per_magnetic_atom": -36}, {"order": "spins opposed in 2/3 of the Co–Co pairs at 4.63 Å and 1/3 at 8.03 Å", "energy_meV_per_magnetic_atom": -27}, {"order": "spins opposed in none of the Co–Co pairs at 4.63 Å and all at 8.03 Å", "energy_meV_per_magnetic_atom": -21}, {"order": "parallel spins", "energy_meV_per_magnetic_atom": 0}]}, "ground_state": {"method": "r²SCAN", "program": "dft", "energy_above_hull_meV_per_atom": 38}, "notes_on_the_results": {"notes": ["By their coarse meshes of k-points, the list's energies can be several meV off.", "Spins are opposed in 2/3 of the Co–Co pairs at 4.63 Å. The spins form alternating (012) layers, 3.8 Å apart.", "This is the lowest state found from five collinear starts. The list's distances and energies, per Co, are from rougher runs with fewer k-points, on the structure relaxed from parallel spins. With the full k-points, and relaxed only where that promised a gain, this state lies 32 meV per Co below parallel spins. Relaxing this order promised next to no gain, so its structure is the one to which the parallel start relaxed. The list leaves out the state without moments, which lies at +169.", "By our own fit to the orders' energies, the couplings compete. So a non-collinear order, which this search leaves out, may be lower."]}}